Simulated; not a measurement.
{"formula": "CsMgAsO4·6H2O", "space_group": "F-43m", "property": "phonon spectrum", "method": {"name": "harmonic phonons by finite displacements in r²SCAN", "program": "Our DFT code for the forces and phonopy 4.13 for the interpolation, with our own scripts for the force constants and sums", "known_error": "In our tests of r²SCAN, 11 of 136 crystals with a measured structure had an imaginary mode, and in 7 crystals whose lowest mode was at 20i to 73i cm⁻¹, VASP's lay within 9 cm⁻¹ of it."}, "notes": ["The force constants are from frozen waves at 3 distinct wavevectors, on a superlattice that is at least 14 Å across.", "The LO–TO splitting is from Born charges and ε∞ found by perturbation theory in our DFT code with r²SCAN.", "The zone's boundary is listed only where a wave doubles the cell.", "The dispersion's lines are in the reciprocal axes of the conventional cell, and run from Γ up to the wave that doubles the primitive cell. A point with * is interpolated, which is least sure for the lowest branches, and can make a real mode imaginary. At ζ = 0 the longitudinal modes have their shift for that direction.", "A negative frequency is an imaginary one.", "The remaining notes are on the crystal's structure and ground state.", "The gap in r²SCAN is typically 20 to 30% too narrow, by our tests."], "caution": "Some of these results are doubtful; see the notes after them.", "values": {"has_imaginary_modes": true, "most_imaginary_frequency_cm-1": -62, "most_imaginary_at": "L", "highest_frequency_cm-1": 3361, "optical_frequencies_at_gamma_cm-1": [-44, -44, -44, 20, 20, 20, 96, 96, 96, 118, 118, 118, 207, 207, 207, 260, 260, 285, 285, 285, 314, 314, 314, 380, 380, 380, 391, 424, 424, 470, 470, 470, 743, 743, 743, 756, 782, 782, 782, 804, 815, 815, 815, 839, 839, 839, 877, 877, 877, 901, 901, 929, 929, 929, 1666, 1666, 1687, 1687, 1687, 1741, 3103, 3103, 3103, 3133, 3133, 3136, 3136, 3136, 3217, 3217, 3217, 3307], "frequencies_at_zone_boundary_cm-1": {"L": [-62, -37, -37, 14, 14, 25, 25, 37, 98, 115, 118, 118, 156, 170, 170, 212, 212, 222, 222, 228, 281, 291, 296, 296, 324, 324, 370, 392, 392, 396, 396, 448, 465, 476, 476, 732, 752, 752, 779, 779, 788, 790, 807, 808, 817, 817, 849, 849, 863, 881, 881, 884, 893, 893, 917, 917, 952, 1674, 1674, 1679, 1679, 1705, 1722, 3103, 3106, 3106, 3126, 3126, 3150, 3150, 3205, 3210, 3210, 3235, 3350], "X": [-48, -48, -36, 15, 15, 32, 32, 32, 113, 123, 123, 150, 165, 175, 175, 198, 218, 218, 222, 243, 243, 289, 301, 301, 320, 357, 362, 366, 378, 405, 405, 464, 464, 468, 474, 734, 753, 753, 777, 777, 793, 799, 809, 811, 811, 836, 846, 847, 847, 876, 879, 891, 891, 901, 915, 915, 946, 1667, 1686, 1687, 1687, 1690, 1718, 3106, 3106, 3107, 3129, 3142, 3142, 3155, 3188, 3213, 3213, 3229, 3361]}, "dispersion_cm-1": {"(ζ, 0, 0)": {"ζ = 0": [-44, -44, -44, 0, 0, 0, 20, 20, 41, 96, 96, 96, 118, 118, 118, 207, 207, 215, 260, 260, 285, 285, 285, 314, 314, 334, 380, 380, 391, 414, 424, 424, 470, 470, 472, 743, 743, 743, 756, 782, 782, 794, 804, 815, 815, 815, 839, 839, 870, 877, 877, 877, 901, 901, 929, 929, 955, 1666, 1666, 1687, 1687, 1688, 1741, 3103, 3103, 3103, 3133, 3133, 3136, 3136, 3193, 3217, 3217, 3289, 3307], "ζ = 1/2*": [-47, -47, -41, 9, 9, 28, 28, 32, 81, 117, 117, 128, 132, 142, 142, 207, 207, 220, 225, 273, 273, 274, 307, 307, 324, 327, 367, 392, 392, 392, 410, 445, 467, 467, 478, 736, 748, 748, 779, 779, 779, 793, 807, 815, 815, 821, 840, 840, 867, 874, 884, 884, 889, 901, 923, 923, 950, 1666, 1674, 1687, 1687, 1689, 1731, 3104, 3104, 3104, 3131, 3139, 3139, 3142, 3191, 3215, 3215, 3249, 3344], "ζ = 1": [-48, -48, -36, 15, 15, 32, 32, 32, 113, 123, 123, 150, 165, 175, 175, 198, 218, 218, 222, 243, 243, 289, 301, 301, 320, 357, 362, 366, 378, 405, 405, 464, 464, 468, 474, 734, 753, 753, 777, 777, 793, 799, 809, 811, 811, 836, 846, 847, 847, 876, 879, 891, 891, 901, 915, 915, 946, 1667, 1686, 1687, 1687, 1690, 1718, 3106, 3106, 3107, 3129, 3142, 3142, 3155, 3188, 3213, 3213, 3229, 3361]}, "(ζ, ζ, 0)": {"ζ = 0": [-44, -44, -44, 0, 0, 0, 20, 20, 41, 96, 96, 96, 118, 118, 118, 207, 207, 215, 260, 260, 285, 285, 285, 314, 314, 334, 380, 380, 391, 414, 424, 424, 470, 470, 472, 743, 743, 743, 756, 782, 782, 794, 804, 815, 815, 815, 839, 839, 870, 877, 877, 877, 901, 901, 929, 929, 955, 1666, 1666, 1687, 1687, 1688, 1741, 3103, 3103, 3103, 3133, 3133, 3136, 3136, 3193, 3217, 3217, 3289, 3307], "ζ = 1/2*": [-54, -44, -36, 19, 22, 23, 33, 43, 88, 116, 133, 133, 143, 151, 173, 204, 213, 218, 225, 246, 261, 287, 302, 305, 329, 330, 368, 384, 386, 398, 402, 449, 469, 471, 476, 734, 749, 753, 778, 780, 790, 790, 806, 813, 815, 817, 845, 848, 862, 879, 883, 885, 892, 894, 916, 922, 949, 1671, 1674, 1679, 1687, 1698, 1724, 3103, 3106, 3106, 3126, 3135, 3142, 3150, 3202, 3211, 3211, 3237, 3350], "ζ = 1": [-48, -48, -36, 15, 15, 32, 32, 32, 113, 123, 123, 150, 165, 175, 175, 198, 218, 218, 222, 243, 243, 289, 301, 301, 320, 357, 362, 366, 378, 405, 405, 464, 464, 468, 474, 734, 753, 753, 777, 777, 793, 799, 809, 811, 811, 836, 846, 847, 847, 876, 879, 891, 891, 901, 915, 915, 946, 1667, 1686, 1687, 1687, 1690, 1718, 3106, 3106, 3107, 3129, 3142, 3142, 3155, 3188, 3213, 3213, 3229, 3361]}, "(ζ, ζ, ζ)": {"ζ = 0": [-44, -44, -44, 0, 0, 0, 20, 20, 41, 96, 96, 96, 118, 118, 118, 207, 207, 215, 260, 260, 285, 285, 285, 314, 314, 334, 380, 380, 391, 414, 424, 424, 470, 470, 472, 743, 743, 743, 756, 782, 782, 794, 804, 815, 815, 815, 839, 839, 870, 877, 877, 877, 901, 901, 929, 929, 955, 1666, 1666, 1687, 1687, 1688, 1741, 3103, 3103, 3103, 3133, 3133, 3136, 3136, 3193, 3217, 3217, 3289, 3307], "ζ = 1/4*": [-54, -40, -40, 10, 10, 23, 23, 34, 70, 107, 115, 115, 136, 137, 137, 206, 206, 220, 243, 243, 283, 298, 298, 314, 314, 315, 377, 385, 385, 411, 411, 434, 469, 474, 474, 735, 747, 747, 773, 780, 780, 791, 806, 813, 818, 818, 840, 840, 870, 877, 882, 882, 895, 895, 924, 924, 954, 1669, 1669, 1684, 1684, 1695, 1734, 3103, 3104, 3104, 3128, 3128, 3144, 3144, 3198, 3214, 3214, 3254, 3337], "ζ = 1/2": [-62, -37, -37, 14, 14, 25, 25, 37, 98, 115, 118, 118, 156, 170, 170, 212, 212, 222, 222, 228, 281, 291, 296, 296, 324, 324, 370, 392, 392, 396, 396, 448, 465, 476, 476, 732, 752, 752, 779, 779, 788, 790, 807, 808, 817, 817, 849, 849, 863, 881, 881, 884, 893, 893, 917, 917, 952, 1674, 1674, 1679, 1679, 1705, 1722, 3103, 3106, 3106, 3126, 3126, 3150, 3150, 3205, 3210, 3210, 3235, 3350]}}, "density_of_states": {"bin_width_cm-1": 200, "percent_of_modes": [16, 20, 7, 9, 20, 0, 0, 0, 8, 0, 0, 0, 0, 0, 0, 10, 6], "percent_imaginary": 4.0}, "mean_frequency_cm-1": null, "zero_point_energy_meV_per_atom": null, "vibrational_entropy_J_per_K_mol_atoms": null, "isochoric_heat_capacity_J_per_K_mol_atoms": null}, "structure": {"cell": {"a": 10.169}, "sites": [["Cs", "4a", 0, 0, 0], ["Mg", "4c", 0.25, 0.25, 0.25], ["H", "48h", 0.1938, 0.1938, 0.5102], ["As", "4b", 0.5, 0.5, 0.5], ["O", "16e", 0.5961, 0.5961, 0.5961], ["O", "24g", 0.0462, 0.25, 0.25]], "relaxed_in": "r²SCAN", "starting_structure": "a measured one from the Crystallography Open Database"}, "ground_state": {"method": "r²SCAN", "program": "our DFT code", "energy_above_hull_meV_per_atom": 0, "magnetic_order": "none"}, "notes_on_the_results": {"notes": ["There are imaginary modes at 3 of the 3 wavevectors that were calculated. The lowest calculated mode is 62i cm⁻¹ at L. It has 98% of its kinetic energy on O, and moves the atoms mostly across the wavevector. O moves furthest. So the crystal would distort at 0 K, unless zero-point motion prevents it. Heat can make such a structure stable, which harmonic phonons can't show.", "The optical frequencies at Γ are without the shift of the longitudinal modes, which takes none above the highest.", "The sums over the modes don't count as values, since they need every mode to be real. With every imaginary mode, which is 4.0% of all, taken as a real one of the same size, the sums over the zone give a mean frequency of 994 cm⁻¹, a zero-point energy of 184.8 meV per atom, and at 298 K an entropy of 16.3 and a heat capacity of 12.5 J/(K·mol of atoms). The lowest gap in the spectrum runs from 183 to 198 cm⁻¹."]}, "run_times": {"this_property": ["Our DFT code, r²SCAN single point (25 atoms, 4×4×4 k-mesh): 18 s on 4 vCPUs (AMD EPYC).", "Our DFT code, r²SCAN single point, 38 runs: from 8 s (25 atoms, 4×4×4 k-mesh) to 21 s (50 atoms, 32 k-points) on 16 vCPUs (AMD EPYC), summing to 8.5 min.", "Our DFT code, r²SCAN DFPT permittivity and Born charges with their ground state (25 atoms, 4×4×4 k-mesh, further k-points of its own for the field's response): 10 s on 16 vCPUs (AMD EPYC).", "phonopy, phonon spectrum and thermal properties from given force constants (25 atoms): 6 s on 4 vCPUs (AMD EPYC).", "phonopy, phonon density of states from given force constants (25 atoms): 4 s on 4 vCPUs (AMD EPYC).", "phonopy, phonon dispersion from given force constants (25 atoms): 3 s on 4 vCPUs (AMD EPYC).", "Together these used 2.4 vCPU-hours."]}}